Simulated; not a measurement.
{"formula": "Ba2InGe2", "space_group": "C2/m", "property": "Bader charges", "method": {"name": "r²SCAN, with Bader's analysis of the density", "program": "our DFT code", "known_error": "In our tests on over 100 crystals, our DFT code's and VASP's mean charges of an element differed by 0.01 e in the median, and by about 0.3 e at most, in perchlorates, where our DFT code's match a calculation with all the electrons."}, "notes": ["Sites are numbered by element in the order of the structure's list, and are given only where an element's atoms differ by 0.05 e or more.", "A Bader charge is not an oxidation state: in a salt it's usually smaller, and in an alloy it also counts how the atoms share the space.", "Our own script averages the atoms' charges, and gives any maximum of the density on a bond between two like atoms of a non-metal or metalloid to those atoms.", "Electrons between the atoms, as in an electride, count as an atom's unless the density has a maximum there."], "structure": {"cell": {"a": 12.838, "b": 4.816, "c": 11.766, "beta": 117.47}, "sites": [["Ba", "4i", 0.1198, 0, 0.4282], ["Ba", "4i", 0.2705, 0, 0.8449], ["In", "4i", 0.4815, 0, 0.2042], ["Ge", "4i", 0.0557, 0, 0.9365], ["Ge", "4i", 0.4048, 0, 0.3899]], "relaxed_in": "r²SCAN", "starting_structure": "a calculated one from the Alexandria database"}, "values": {"mean_charges_e": {"Ba": 1.18, "In": -0.39, "Ge": -0.98}, "charges_of_unlike_sites_e": {"Ba1": 1.12, "Ba2": 1.24, "Ge1": -0.8, "Ge2": -1.17}, "mean_basin_volumes_Å3": {"Ba": 30.2, "In": 33.3, "Ge": 33.8}}, "ground_state": {"method": "r²SCAN", "program": "our DFT code", "energy_above_hull_meV_per_atom": 74, "magnetic_order": "none"}, "run_times": {"this_property": ["Our DFT code, r²SCAN single point with Bader charges (10 atoms, 288 k-points): 20 s on 16 vCPUs (AMD EPYC)."]}}